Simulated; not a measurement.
{"formula": "NdC6N9", "space_group": "Cmcm", "property": "elastic stiffness", "method": {"name": "r²SCAN, from the stresses under strains of about 1% with the atoms relaxed, at 0 K", "program": "our DFT code", "known_error": "In our tests of r²SCAN on semiconductors and insulators without moments, the bulk modulus was typically 6% from the measured one (167 crystals), and the shear modulus 4%, mostly too high (57)."}, "notes": ["The constants are the independent ones, in Voigt's notation, with x along a and y in the plane of a and b.", "The first three moduli are a polycrystal's, as Hill's means of Reuss's and Voigt's bounds, and they give the sound speeds and the Debye temperature. The hydrostatic bulk modulus is a single crystal's, in the limit of zero pressure. The minimum conductivity is Cahill's estimate of what vibrations alone would carry in the same solid fully disordered, at high temperature, and isn't the crystal's.", "An elastically stable crystal can still have unstable vibrations.", "With 4f held in the core, any softening from those electrons' order or their response to a strain is left out. In our tests on 19 such crystals of trivalent lanthanides, eight of them elements, the bulk modulus was typically 4% from the measured one.", "The remaining notes are on the crystal's structure and ground state.", "Nd is calculated as trivalent, with its 4f electrons held in the core, so their moment and levels are left out. Its PAW file is pslibrary's, regenerated with an added f projector that was set by agreement with VASP.", "The gap in r²SCAN is usually too narrow, but the 4f levels that are left out, above all Pr's and Tb's, can really lie inside a wide gap, and make the real one narrower still."], "caution": "Some of these results are doubtful; see the notes after them.", "structure": {"cell": {"a": 7.855, "b": 11.582, "c": 10.272}, "sites": [["Nd", "4c", 0, 0.2138, 0.25], ["C", "8g", 0.1425, 0.9144, 0.25], ["C", "16h", 0.1435, 0.3554, 0.5499], ["N", "4c", 0, 0.9713, 0.25], ["N", "8f", 0, 0.3419, 0.011], ["N", "8g", 0.2255, 0.3686, 0.25], ["N", "16h", 0.2218, 0.1361, 0.0964]], "relaxed_in": "r²SCAN", "starting_structure": "a measured one from the Crystallography Open Database"}, "values": {"bulk_modulus_GPa": 32.4, "shear_modulus_GPa": 15.5, "young_modulus_GPa": 40.0, "poisson_ratio": 0.29, "elastically_stable": true, "elastic_constants_GPa": {"C11": 146, "C12": 32.1, "C13": 38.3, "C22": 39.5, "C23": 9.7, "C33": 36.3, "C44": 6.5, "C55": 20.7, "C66": 16.5}, "density_g_per_cm3": 2.43, "hydrostatic_bulk_modulus_GPa": 22.3, "bulk_modulus_bounds_GPa": [22.3, 42.5], "shear_modulus_bounds_GPa": [12.8, 18.2], "universal_anisotropy_index": 3.0, "bulk_over_shear_modulus": 2.09, "young_moduli_along_x_y_z_GPa": [92.8, 32.4, 26.2], "linear_compressibilities_along_x_y_z_per_TPa": [-5.27, 23.0, 27.0], "longitudinal_sound_speed_km_per_s": 4.67, "transverse_sound_speed_km_per_s": 2.52, "mean_sound_speed_km_per_s": 2.81, "debye_temperature_K": 343, "minimum_lattice_thermal_conductivity_W_per_m_K": 0.9}, "ground_state": {"method": "r²SCAN", "program": "our DFT code", "energy_above_hull_meV_per_atom": 279, "magnetic_order_without_4f_moments": "none"}, "notes_on_the_results": {"notes": ["The crystal is so anisotropic that its polycrystal's moduli are only a rough guide."]}, "run_times": {"this_property": ["Our DFT code, r²SCAN relaxation in a fixed cell for the elastic constants, 7 runs (32 atoms, 48 k-points): from 13 s (4 steps) to 41 s (5 steps) on 16 vCPUs, summing to 3.0 min."]}}